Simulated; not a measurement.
{"formula": "YMg2ZrAu4", "space_group": "P4/mmm", "property": "electron–phonon coupling and superconductivity", "method": {"name": "Harmonic phonons and their coupling to the electrons by linear response in r²SCAN, without spin–orbit coupling, and then the isotropic Eliashberg equations, with an assumed μ* of 0.13, the conventional value (arXiv:cond-mat/9604124), which we take at the phonons' root mean square energy", "program": "dft", "known_error": "In our tests on 39 superconductors it gave 0.3 to 5.5 times the measured transition temperature, and typically 1.3 times, on 20 its λ was typically 1.5 times the value inferred from experiment, and a few metals that hardly superconduct, or don't, got transitions of up to 12 K."}, "notes": ["The mesh of phonons stands for a supercell 12 Å wide. The electrons' smearing of 0.4 eV, with which the phonons were calculated, can hide a weak charge-density wave. For the sums over the Fermi surface, the phonons and their coupling were interpolated onto a much denser mesh.", "Spin–orbit coupling is left out, which may matter with Au.", "Our own script gets the gap at 0 K, which is Δ and not 2Δ, from the isotropic transition by Mitrović's fit, the coherence length from that gap, and the penetration depth from λ and the plasma energy, as means over directions for a crystal without defects."], "values": {"electron_phonon_coupling_lambda": 0.69, "lambda_by_the_element_that_moves": {"Y": 0.05, "Mg": 0.05, "Zr": 0.07, "Au": 0.53}, "three_lowest_branches_share_of_lambda_percent": 46, "most_strongly_coupled_share_of_the_zone_that_gives_half_of_lambda_percent": 40, "superconducting_temperature_K": 1.7, "superconducting_temperature_at_other_mu_star_K": {"0.10": 2.3, "0.16": 1.2}, "superconducting_temperature_anisotropic_K": 1.8, "superconducting_temperature_by_mcmillans_formula_K": 1.9, "superconducting_temperature_by_allen_and_dynes_formula_K": 2.0, "superconducting_gap_meV": 0.26, "gap_spread_percent": 43, "london_penetration_depth_nm": 46, "coherence_length_nm": 320, "sommerfeld_coefficient_with_phonon_enhancement_mJ_per_K2_per_mol_of_formula_units": 17, "states_of_both_spins_at_fermi_level_per_eV_per_atom": 0.52, "plasma_energy_eV": 5.6, "root_mean_square_fermi_speed_1e6_m_per_s": 0.67, "coupling_weighted_logarithmic_mean_phonon_energy_meV": 6.4, "coupling_weighted_root_mean_square_phonon_energy_meV": 10, "lambda_times_mean_square_phonon_energy_meV2": 74, "phonon_energy_below_which_half_of_lambda_lies_meV": 5.7, "highest_phonon_energy_meV": 31}, "structure": {"cell": {"a": 4.814, "c": 6.772}, "sites": [["Y", "1a", 0, 0, 0], ["Mg", "1b", 0, 0, 0.5], ["Mg", "1c", 0.5, 0.5, 0], ["Zr", "1d", 0.5, 0.5, 0.5], ["Au", "4i", 0, 0.5, 0.2679]], "relaxed_in": "r²SCAN", "starting_structure": "a calculated one from the Open Quantum Materials Database"}, "ground_state": {"method": "r²SCAN", "program": "dft", "energy_above_hull_meV_per_atom": 0, "magnetic_order": "none"}, "notes_on_the_results": {"notes": ["The anisotropic transition temperature is from equations that let the gap vary over the Fermi surface, and follow the density of states away from the Fermi level. At a quarter of that temperature, the middle 90% of the states at the Fermi level have gaps of 0.21 to 0.32 meV, a spread of 43% of their mean.", "With an eighth of the points on the mesh for the Fermi surface, λ comes out within 1%, and the transition within 0.1 K. The full mesh's density of states is within 3% of the converged one. The phonons' own mesh wasn't refined. At q = (0, 0, 0.5), q = (0.5, 0, 0.5) and q = (0.5, 0.5, 0.5) in the reciprocal axes of the cell that is given, where a distortion would double the primitive cell, the phonons are merely interpolated, so an instability there could be missed. Correcting the interpolated phonons on a finer mesh of k-points moves λ by an estimated 18%, so it is rougher than usual."]}, "run_times": {"this_property": ["r²SCAN single point, 2 runs (8 atoms): 10 s (64 k-points) and 16 s (500 k-points) on 4 vCPUs (Intel Xeon).", "r²SCAN relaxation (8 atoms, 256 k-points, 4 steps): 28 s on 4 vCPUs (Intel Xeon).", "r²SCAN DFPT electron–phonon coupling with its ground state, Boltzmann resistivity and Eliashberg equations (8 atoms, 216 k-points, 8-point q-mesh, 4,096-point fine k- and q-mesh): 26 min on 60 vCPUs (Intel Xeon).", "Together these used 26 vCPU-hours."]}}